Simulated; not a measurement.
{"formula": "La3Mo4O16F", "space_group": "P-1", "property": "point defect", "of": {"defect": "Cr on Mo's site", "site": ["Mo", "2i", 0.1603, 0.4255, 0.8309]}, "method": {"name": "r²SCAN supercell at one k-point, searched from several starting structures in PBEsol, corrected for its size, and set against HSE06's band edges", "program": "VASP 6.6.1, with our DFT code for the band edges and the permittivity, and pydefect 0.10.1 for the correction", "known_error": "Twenty-nine levels of Ti to Cu, nearly all in tetrahedral semiconductors, were 0.2 eV from measured ones on average, but both in gaps of over 3.5 eV were 0.8 too high; formation energies were 0.5 eV off for Schottky and Frenkel pairs, nearly all in halides, and a like calculation of neutral oxygen vacancies was 0.8 eV off."}, "notes": ["An electron that might trap itself beside it wasn't sought. This Cr has no valence electron left to give once the defect's charge is 0, so at +4 the further holes are on the host's atoms. Only the nearest neighbours are listed, so longer bonds may be left out.", "The remaining notes are on the crystal's structure and ground state.", "In a wide-gap oxide of Ti, V, Nb, Ta, Mo or W, the gap in r²SCAN is typically 0 to 15% below the measured edge of absorption, by our tests."], "caution": "Some of these results are doubtful; see the notes after them.", "structure": {"cell": {"a": 7.255, "b": 7.461, "c": 14.74, "alpha": 102.36, "beta": 101.33, "gamma": 100.24}, "sites": [["La", "2i", 0.1085, 0.1643, 0.2389], ["La", "2i", 0.2162, 0.7206, 0.3774], ["La", "2i", 0.2797, 0.6555, 0.1052], ["Mo", "2i", 0.1603, 0.4255, 0.8309], ["Mo", "2i", 0.2286, 0.2598, 0.4883], ["Mo", "2i", 0.3089, 0.0918, 0.015], ["Mo", "2i", 0.4003, 0.9246, 0.6715], ["O", "2i", 0.0291, 0.7859, 0.2139], ["O", "2i", 0.0697, 0.2275, 0.5616], ["O", "2i", 0.0915, 0.5448, 0.9321], ["O", "2i", 0.1249, 0.543, 0.7412], ["O", "2i", 0.1429, 0.9613, 0.9081], ["O", "2i", 0.164, 0.4168, 0.4186], ["O", "2i", 0.191, 0.9176, 0.7151], ["O", "2i", 0.2086, 0.0572, 0.3921], ["O", "2i", 0.24, 0.3051, 0.0436], ["O", "2i", 0.2631, 0.9957, 0.1141], ["O", "2i", 0.3346, 0.8928, 0.5466], ["O", "2i", 0.3951, 0.388, 0.8611], ["O", "2i", 0.4349, 0.8498, 0.2765], ["O", "2i", 0.4505, 0.8272, 0.0001], ["O", "2i", 0.4635, 0.3375, 0.5595], ["O", "2i", 0.4752, 0.2444, 0.3], ["F", "2i", 0.2317, 0.4854, 0.2309]], "relaxed_in": "r²SCAN", "starting_structure": "a calculated one from the Materials Project"}, "values": {"stable_charges": null, "transition_levels": null, "formation_energy_with_fermi_level_at_valence_band_top_eV": null, "formation_energy_with_fermi_level_in_mid_gap_eV": null}, "ground_state": {"method": "r²SCAN", "program": "our DFT code", "energy_above_hull_meV_per_atom": 8, "magnetic_order": "none"}, "notes_on_the_results": {"notes": ["Charges from +4 to −2 were calculated, in a supercell of 96 atoms whose images lie 9.4 Å apart. There, at one mean-value k-point, away from Γ, VASP relaxed 38 defect structures with PBEsol, and then, with r²SCAN, the best at each charge that the defect held. A relaxation stops, often at its first step in the second functional, once it is predicted to gain under 4 meV more in the first or 8 meV in the second, and that gain is counted. One that runs out of steps may have up to 50 meV left. The size correction (after Kumagai and Oba) uses a static permittivity of 11.8 to 14.1 by axis. Of three sites it is on the one that is lowest at a charge of 0, by 0.14 and 0.47 eV in PBEsol. Its other charges were started only there, and on another site its levels may differ. Of the four sites that Mo has, only three were calculated.", "The band edges are HSE06's, by our DFT code, 5.1 eV apart. Aligned by the mean electrostatic potential, HSE06's valence-band top lies 0.69 eV below r²SCAN's, and its conduction-band bottom 0.40 eV above r²SCAN's, whose gap is 4.00 eV with the supercell's settings. Unless it is said below, a deep level stays put while those edges move, so its depth changes by that edge's shift.", "The defect's levels aren't settled, since at a charge of 0 a run didn't finish or didn't settle.", "The study goes on without counting those runs of the defect, so none of the numbers below is settled. As the Fermi level rises through the gap, the defect's charge goes from +4 to +1, then 0, then −1, then −2. (+4/+1) lies 0.52 eV above the valence-band top and 4.57 eV below the conduction-band bottom. It takes more than one electron at once (negative U), and there the charge +3 lies 1.72 eV higher and +2 lies 0.33 eV higher. (+1/0) lies 0.57 eV above the valence-band top and 4.52 eV below the conduction-band bottom: its hole traps itself on and around one O (one with 1 Cr and 2 La neighbours). That comes from the closed shell's own orbital, counted from the band edge, which avoids the self-interaction that spreads such a carrier. This level moves with that edge, so HSE06's shift is no part of its depth. This study doesn't try the perfect crystal, which may trap a hole as deeply by itself. (0/−1) lies 3.52 eV above the valence-band top and 1.57 eV below the conduction-band bottom. (−1/−2) lies 4.04 eV above the valence-band top and 1.05 eV below the conduction-band bottom.", "At a charge of 0, it has 4 O at 1.62 to 1.69 Å, where Mo had 4 O at 1.74 to 1.80 Å. At a charge of −1, with one unpaired electron and 84% of the atoms' spin on one Cr, it has 4 O at 1.66 to 1.77 Å, where Mo had 4 O at 1.74 to 1.80 Å. At a charge of −2, with two unpaired electrons and 94% of the atoms' spin on one Cr, it has 4 O at 1.74 to 1.83 Å, where Mo had 4 O at 1.74 to 1.80 Å. At a charge of +4, it has 4 O at 1.62 to 1.72 Å, where Mo had 4 O at 1.74 to 1.80 Å (of which 1 O is now 5.27 Å away), and lies 1.1 Å off the site, and one F atom has moved 4.5 Å off its site, and two O have formed a bond of 1.49 Å. At a charge of +1 the defect has the trapped hole. 57% of its orbital is on one O, with 30% in all on two more O and 6% on one F nearby. The first O's bond to Cr, of 1.62 Å, lengthens by 0.06 Å, and its 2 bonds to La, of 2.79 to 3.10 Å, lengthen by 0.20 Å. Farther out, one F at 2.68 Å moves most, by 0.33 Å.", "Formation energy, not settled: 0.22 eV with the Fermi level in mid-gap (−1.91 eV at the valence-band top and −2.40 eV at the conduction-band bottom), under the conditions of growth that favour the defect most, with chemical potentials, counted from the elements at 0 K, of −4.44 eV for Cr and −5.36 eV for Mo, in equilibrium with O₂ gas at 1000 K and 1 bar, solid La₂Mo₃O₁₂ from the Materials Project, solid Cr₂O₃ from the Materials Project and solid La₆Mo₈O₃₃. Where the energy is below zero, the defect would form until it had moved the Fermi level. These energies put the crystal 8 meV per atom above its competing phases of other formulas, which is within the functional's error, so it is taken as level with them, which narrows the chemical potentials' range or fixes them.", "At a charge of −1 the defect can capture a hole from the valence-band top, which frees 3.52 eV. Its luminescence isn't settled, since its levels aren't, so these numbers are only for information. The atoms then move, by 4.0 amu^½ Å in mass-weighted distance, and give 1.27 eV to phonons, so the emission peaks at 2.25 eV. Of that relaxation, 0.31 eV is the correction for the cell's size, mostly for the ions' polarisation beyond it. The motion and its forces are only those within the cell. By the forces that set off that motion, the phonons' mean energy is 68 meV, and so the Huang–Rhys factor is 19. That makes the band 0.69 eV wide at half its height in the cold, and 0.74 eV at 300 K. The two states' parabolas cross 1.00 eV up, which is the classical barrier to capture without light. Any error in HSE06's gap passes into these energies.", "At a charge of 0 at least one starting structure didn't settle, or rearranged the whole cell, and is left out. Where Cr has a partly filled d or f shell, its levels are less sure, since r²SCAN misplaces such a shell. At a charge of +2 a state with two unpaired electrons lay lowest in PBEsol, but had some of its charge in a band. So the one that was kept, with no unpaired electrons, may be an excited state, and that charge more stable than it seems."]}, "run_times": {"this_property": ["Our DFT code, r²SCAN single point (48 atoms, 18 k-points): 17 s on 16 vCPUs (AMD EPYC).", "Our DFT code, HSE06 single point with band energies (48 atoms, 8 k-points, bands at 5 k-points): 8.1 min on 32 vCPUs (AMD EPYC).", "Our DFT code, r²SCAN single point with band energies (48 atoms, 32 k-points, bands at 4 k-points): 11 s on 16 vCPUs (AMD EPYC).", "Our DFT code, r²SCAN DFPT Γ-point phonons, permittivity and Born charges with their ground state (48 atoms, 18 k-points, further k-points of its own for the field's response): 5.0 min on 16 vCPUs (AMD EPYC).", "pydefect, finite-size charge corrections, 47 runs: 2 to 5 s each on 4 vCPUs, summing to 2.1 min.", "Its runs, timed or not, include those on the perfect crystal, and any on an element, but not those behind its hull of competing phases."]}}